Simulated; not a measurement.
{"material": "amorphous Ta₂O₅", "defect": "holes trapped by the film itself, singly and as a closed-shell pair", "method": "These results are calculated by density functional theory, in the hybrid HSE06 unless a key names another functional. The film is modelled by 6 periodic cells, with no surface, which were chosen from 8 for a low energy and a wide gap. First the learned potential PET-MAD-S 1.6 quenched them from the melt at about 70 K/ps, with springs to keep hot anions from pairing. r²SCAN then aged each by keeping whichever of over 100 local disturbances lowered it, and r²SCAN+rVV10 relaxed it to zero stress. Plain r²SCAN then relaxed its atoms once more. Each site is one cell, with the deepest trap that was found in it at each charge. A pair can lie elsewhere than a single carrier, or switch several bonds, so U needn't be one trap's. Our plane-wave PAW DFT code relaxed each charge at fixed volume and spin, first in r²SCAN (500 eV) from distorted starts and from the neighbouring charges' structures, and then in HSE06 (450 eV) from the best of those, at Γ. Spin–orbit coupling and zero-point motion are left out. Charged cells have Kumagai and Oba's correction, and vertical levels that of Gake et al., both in our own code, with the film's dielectric constants from perturbation theory in r²SCAN, at Γ in one to three of its cells.", "known_error": "In our tests, mostly on vacancies, H and main-group guests in oxides and nitrides, a site's thermodynamic level in HSE06 moved by 0.05 eV in VASP at the same structures (root mean square), by 0.2 in a cell four times as large, and by 0.2 with 60% more starts, which moved a mean of six sites by 0.1. Most hardly moved, and a few by 1 eV or more. Those starts moved HSE06's vertical levels by 0.4 eV, and formation energies in both HSE06 and r²SCAN by 0.2, apart from two sites in Si₃N₄. Where we compared them, HSE06's gaps of such cells lay from about 1.5 eV under measured ones (SiO₂ and AlN) to about 1 over (Nb₂O₅), so whether a level near an edge is in a real film's gap isn't settled.", "check_against_measurements": "In HSE06, eleven vertical levels in amorphous oxides were 0.9 eV from measured absorption, photoemission and detrapping energies (root mean square), which misses our bar of 0.6, though an absorption also has the attraction that these leave out. The error in a change was 1.2 eV, against 2.1 for predicting none. HSE06's thermodynamic levels in two silicate glasses failed against redox potentials in melts: under 80% of pairs were in order, and changes were worse than predicting none. A melt compensates each charge and these cells don't, and the errors follow the defect's charge, by about 1 eV for each unit.", "definitions": "A level is the Fermi level at which two relaxed charges are equal in energy, whatever barrier lies between them. A vertical level keeps the atoms of its first charge, and has no attraction between electron and hole. Each method's edges are its own highest filled and lowest empty levels of the same cell with nothing added. They can be tail states, and they and the film's own traps can lie on the miscoordinated atoms that a fast quench leaves. U is the level at which a charge gains an electron less that at which it loses one. A carrier counts as spread if under about half of it lies in a sphere of 15 atoms' volume. So small a cell can't hold a shallow, hydrogen-like state. A state with no unpaired electron is spin-restricted. Each method has its own state of each charge, which is the lowest that it found, except that one with a spread carrier has to be 0.7 eV lower to count. Charges that weren't tried can be lower, as the film itself can trap further carriers. A bond is any contact within 0.45 Å of the covalent radii's sum that no third atom bridges at over 80°. An atom's spin or share is that in its Voronoi cell.", "charges_tried": ["+2", "+1", "0"], "site": "5 of 6", "the_host_cells_atoms_by_number_of_bonds_in_r2scan": {"O": {"2": 46, "3": 28, "4": 1}, "Ta": {"5": 4, "6": 22, "7": 4}}, "structure_before_relaxing_made_from_the_r2scan_host": {"lattice_angstrom": [[11.188, -0.169, 0.145], [-0.169, 11.082, -0.002], [0.145, -0.003, 11.201]], "positions_angstrom": {"O1": [6.1, 0.51, 3.44], "O2": [3.11, 2.19, 7.35], "O3": [4.38, 4.87, 0.02], "O4": [6.13, 5.09, 5.58], "O5": [0.82, 10.47, 2.0], "O6": [4.6, 9.61, 4.82], "O7": [9.09, 10.78, 1.97], "O8": [0.57, 0.98, 8.39], "O9": [0.73, 4.13, 7.54], "O10": [9.71, 7.68, 3.4], "O11": [3.5, 2.63, 1.59], "O12": [9.59, 8.35, 9.29], "O13": [4.01, 9.97, 1.25], "O14": [8.76, 10.92, 9.41], "O15": [4.6, 9.09, 10.07], "O16": [3.33, 5.51, 2.93], "O17": [3.1, 0.1, 9.02], "O18": [5.71, 1.5, 1.23], "O19": [4.59, 2.23, 10.13], "O20": [6.05, 4.83, 8.09], "O21": [6.39, 0.8, 9.21], "O22": [9.71, 0.14, 6.88], "O23": [9.81, 6.3, 5.38], "O24": [10.11, 3.0, 6.06], "O25": [3.86, 6.84, 5.2], "O26": [0.37, 4.98, 4.87], "O27": [10.15, 3.55, 3.37], "O28": [6.95, 10.17, 12.5], "O29": [2.79, 3.98, 9.33], "O30": [-0.03, 6.55, 7.56], "O31": [8.14, 2.35, 8.05], "O32": [9.14, 8.61, 0.85], "O33": [0.93, 9.66, 8.52], "O34": [7.57, 3.11, 5.21], "O35": [7.09, 9.66, 7.77], "O36": [0.01, 6.6, 10.35], "O37": [0.49, 1.55, 3.14], "O38": [0.89, 6.17, 2.88], "O39": [8.79, 1.08, 3.94], "O40": [1.52, 7.44, 5.15], "O41": [5.89, 5.18, 2.36], "O42": [2.36, 9.25, 3.44], "O43": [8.45, 7.59, 7.0], "O44": [1.82, 1.86, 10.88], "O45": [2.09, 7.64, 9.39], "O46": [1.74, 10.23, 5.74], "O47": [2.69, 7.3, 1.06], "O48": [7.92, 6.28, 9.79], "O49": [4.79, 10.83, 7.16], "O50": [7.19, 0.45, 6.14], "O51": [6.9, 3.79, 10.48], "O52": [0.43, 8.21, 1.3], "O53": [1.65, 4.66, 0.56], "O54": [2.71, 4.32, 5.5], "O55": [5.72, 6.98, 11.16], "O56": [10.16, 5.57, 1.59], "O57": [7.99, 1.14, 0.3], "O58": [3.09, 0.8, 3.71], "O59": [7.5, 2.82, 2.52], "O60": [0.53, 1.07, 5.44], "O61": [8.24, 5.35, 3.58], "O62": [7.25, 9.03, 10.39], "O63": [5.06, 3.07, 3.88], "O64": [3.33, 8.65, 7.23], "O65": [7.87, 9.23, 5.02], "O66": [10.68, -0.37, -0.19], "O67": [5.18, 7.85, 2.11], "O68": [5.91, 7.12, 8.54], "O69": [3.61, 5.64, 7.52], "O70": [5.64, 2.48, 7.24], "O71": [10.62, 9.77, 4.23], "O72": [2.04, 9.85, 10.88], "O73": [10.64, 8.9, 6.71], "O74": [8.71, 4.79, 7.34], "O75": [5.92, 7.94, 6.22], "Ta76": [8.67, 10.23, 11.2], "Ta77": [4.54, 1.67, 2.87], "Ta78": [6.48, 2.0, 10.72], "Ta79": [6.83, 4.14, 3.71], "Ta80": [2.9, 3.38, -0.1], "Ta81": [3.0, 8.69, 5.35], "Ta82": [2.57, 3.99, 7.44], "Ta83": [1.21, 0.3, 10.06], "Ta84": [7.77, 7.99, 8.67], "Ta85": [10.18, 5.46, 3.55], "Ta86": [0.65, 6.26, 0.85], "Ta87": [8.11, 0.46, 7.83], "Ta88": [3.06, 9.19, 9.05], "Ta89": [5.53, 8.94, 0.55], "Ta90": [11.35, 10.69, 7.07], "Ta91": [5.21, 6.3, 6.72], "Ta92": [6.24, 5.57, 9.9], "Ta93": [4.51, 6.12, 1.58], "Ta94": [7.18, 3.6, 6.96], "Ta95": [10.26, 9.18, 2.29], "Ta96": [4.57, 1.22, 8.19], "Ta97": [10.3, 2.02, 4.45], "Ta98": [7.61, 0.88, 2.38], "Ta99": [10.47, 4.8, 6.7], "Ta100": [0.14, 7.77, 8.89], "Ta101": [9.44, 8.26, 5.37], "Ta102": [1.36, 0.01, 3.9], "Ta103": [2.2, 5.79, 4.43], "Ta104": [6.16, 9.85, 5.91], "Ta105": [2.3, 9.15, 1.49]}}, "gap_in_hse06_ev": 4.89, "gap_in_r2scan_ev": 3.77, "levels": [{"charges": "+2/+1", "above_valence_edge_in_hse06_ev": 1.84, "below_conduction_edge_in_hse06_ev": 3.04, "above_valence_edge_in_r2scan_ev": 0.89}, {"charges": "+1/0", "above_valence_edge_in_hse06_ev": 1.02, "below_conduction_edge_in_hse06_ev": 3.87, "above_valence_edge_in_r2scan_ev": 0.35}, {"charges": "+2/0", "above_valence_edge_in_hse06_ev": 1.43, "below_conduction_edge_in_hse06_ev": 3.46, "above_valence_edge_in_r2scan_ev": 0.62}], "vertical_levels": [{"from_charge": "+1", "to_charge": "0", "above_valence_edge_in_hse06_ev": 2.68, "below_conduction_edge_in_hse06_ev": 2.21}], "u_by_charge_in_hse06_ev": {"+1": -0.83}, "states_in_hse06": [{"charge": "+2", "unpaired_electrons": 0, "carriers": "bound", "lowest_of_the_charges_tried_at_fermi_levels": "below 1.43 eV", "correction_included_in_hse06_ev": 0.23, "new_bonds_between_anions": ["O49–O50 at 1.45 Å"], "trapped_pairs": [{"what": "two holes, in a new bond", "mainly_on": [{"atom": "O49", "bonds": "O at 1.45, Ta at 2.14, Ta at 2.16 Å"}, {"atom": "O50", "bonds": "O at 1.45, Ta at 2.09, Ta at 2.16 Å"}]}], "other_minima": [{"uncorrected_energy_over_this_in_hse06_ev": 0.09, "unpaired_electrons": 0}], "unpaired_electrons_tried_in_either_method": [0], "starts": {"HSE06": 2, "r²SCAN": 11}, "largest_force_ev_per_angstrom": 0.021, "relaxed_positions_of_atoms_that_moved_over_0.15_angstrom": {"O6": [4.66, 9.49, 4.74], "O17": [3.25, 0.03, 8.84], "O22": [9.6, 0.01, 6.85], "O45": [2.11, 7.58, 9.18], "O49": [5.18, 11.15, 6.86], "O50": [6.64, 0.5, 6.34], "O64": [3.53, 8.85, 7.19], "O75": [6.03, 7.8, 6.13], "Ta96": [4.56, 1.41, 8.32], "Ta104": [6.22, 9.58, 5.79]}}, {"charge": "+1", "unpaired_electrons": 1, "carriers": "bound", "correction_included_in_hse06_ev": 0.06, "atoms_with_most_spin": [{"atom": "O50", "spin": 0.6, "bonds": "Ta at 1.99, Ta at 2.06 Å"}, {"atom": "O49", "spin": 0.4, "bonds": "Ta at 1.94, Ta at 2.08 Å"}], "other_minima": [{"uncorrected_energy_over_this_in_hse06_ev": 0.1, "unpaired_electrons": 1}, {"uncorrected_energy_over_this_in_hse06_ev": 0.21, "unpaired_electrons": 1}, {"uncorrected_energy_over_this_in_hse06_ev": 0.28, "unpaired_electrons": 1}, {"uncorrected_energy_over_this_in_hse06_ev": 2.64, "unpaired_electrons": 1}], "unpaired_electrons_tried_in_either_method": [1], "starts": {"HSE06": 7, "r²SCAN": 9}, "largest_force_ev_per_angstrom": 0.014, "relaxed_positions_of_atoms_that_moved_over_0.15_angstrom": {"O49": [4.98, 10.96, 7.03], "O50": [7.04, 0.49, 6.15]}}, {"charge": "0", "unpaired_electrons": 0, "lowest_of_the_charges_tried_at_fermi_levels": "above 1.43 eV", "unpaired_electrons_tried_in_either_method": [0], "starts": {"HSE06": 2, "r²SCAN": 3}, "largest_force_ev_per_angstrom": 0.019}]}